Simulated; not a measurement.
{"formula": "CaRhTeO6", "space_group": "P-31c", "property": "band gap", "method": {"name": "HSE06, without phonons or spin–orbit coupling", "program": "dft", "known_error": "In our one test on a magnet of a 4d or 5d metal HSE06's gap was about 2 eV wider than the measured one, and in 44 magnetic insulators of 3d metals it missed by 0.7 eV on average."}, "notes": ["The least direct gap is taken within one spin.", "HSE06's band edges were sought on its k-mesh, at points where the ground state's bands lie at or near their edges, and where its own levels pointed to a narrower gap. So a place that symmetry doesn't fix is usually taken from those bands, and is only rough.", "Spin–orbit coupling, which is left out, may change this gap.", "An atomic sphere holds only a third to three quarters of a 4d or 5d ion's spin.", "Coordinates of k are in the reciprocal axes of the conventional cell.", "The remaining notes are on the crystal's structure and ground state.", "The magnetic orders were compared without spin–orbit coupling, which is strong on Rh, and can change which is lowest.", "r²SCAN can choose the wrong magnetic order, or give one to a crystal that really has none."], "caution": "Some of these results are doubtful; see the notes after them.", "values": {"band_gap_eV": 1.69, "gap_type": "indirect", "valence_top_at": "M", "conduction_bottom_at": "Γ", "least_direct_gap_eV": 1.85, "least_direct_gap_at": "near k = (0.53, −0.27, 0.33)", "band_gap_with_spin_orbit_eV": null, "sizes_of_the_largest_moments_within_atomic_spheres_μB": {"Rh": 0.55, "O": 0.13}}, "structure": {"cell": {"a": 5.178, "c": 10.044}, "sites": [["Ca", "2b", 0, 0, 0], ["Rh", "2c", "1/3", "2/3", 0.25], ["Te", "2d", "2/3", "1/3", 0.25], ["O", "12i", 0.0073, 0.3696, 0.6433]], "relaxed_in": "r²SCAN", "starting_structure": "a calculated one from the Alexandria database"}, "ground_state": {"method": "r²SCAN", "program": "dft", "energy_above_hull_meV_per_atom": 16, "band_gap_eV": 0.23, "band_gap_with_spin_orbit_eV": 0.22, "magnetic_order": "ferromagnetic", "kind_of_order_is_decided_in_this_method": false}, "notes_on_the_results": {"notes": ["Both edges belong to the minority spin.", "HSE06 can hold up moments and open a false gap in a compound of a 4d or 5d metal that is really a metal, as many ruthenates and molybdates are.", "HSE06 with spin–orbit coupling isn't set up here for magnets. The change that the coupling makes in r²SCAN would leave a gap of 1.69 eV, but what it does to this partly filled shell there needn't hold in HSE06.", "The remaining notes are on the crystal's structure and ground state.", "The magnetic order is undecided, since the lowest states are too close to rank with confidence.", "The gap depends on the order: in r²SCAN and on the same k-points, another state, with opposed spins and no net moment, has a gap that is 0.12 eV wider.", "A distortion to a lower symmetry strains the crystal by up to 1.3% and shifts atoms by up to 0.05 Å, which is averaged out in the structure that is given."]}, "run_times": {"this_property": ["HSE06 single point with band energies, 2 runs (18 atoms, 30 k-points, spin-polarised): 42 s (bands at 8 k-points) and 51 s (bands at 7 k-points) on 16 vCPUs (AMD EPYC)."]}}